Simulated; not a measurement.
{"formula": "Mg5NiPd2In2", "space_group": "P4/mbm", "property": "relaxed structure and formation energy", "method": {"name": "r²SCAN", "program": "dft", "known_error": "On alloys and other crystals with few anions or none in our tests, it missed measured formation enthalpies by 0.05 eV per atom and volumes by 1.5% on average. Its competing phases and elements may have used any of our builds. Put on one zero, their energies agreed within 0.13 meV per atom in nine of ten, but about one magnetic run in fifty ended in another state."}, "notes": ["A learned potential took the relaxation's first steps, and DFT finished it. No distortion of lower symmetry was looked for, except any that an order of spins or orbitals brings, so the crystal may be unstable against one.", "The hull is built from a list of measured and predicted phases of these elements, in the same method. Most of those were relaxed by a learned potential and then loosely by DFT, which in a few left the potential's cell as it was.", "In our tests the cohesive energies of 22 transition metals missed by 0.4 eV per atom on average, and a compound carries its elements' errors in proportion.", "The states at the Fermi level are averaged over about 0.1 eV.", "A label such as Mg1 counts that element's sites, in the structure's order.", "Our list of phases has no other structure of this formula, so none was compared."], "values": {"formation_energy_eV_per_atom": -0.303, "energy_above_hull_meV_per_atom": 105, "cohesive_energy_eV_per_atom": 2.92, "band_gap_eV": 0.0, "states_at_fermi_level_per_eV_per_atom": 0.32, "unenhanced_sommerfeld_coefficient_mJ_per_K2_per_mol_of_atoms": 0.75, "density_g_per_cm3": 5.53, "volume_Å3_per_atom": 18.71, "magnetic_order": "none", "dimensions_of_bonding": 3, "is_polar": false, "nearest_neighbours_Å": {"Mg–Ni": 2.64, "Mg–Pd": 2.64, "Pd–In": 2.84}, "neighbours": {"Mg1": "4 Pd at 2.65 Å, 2 Mg at 3.11 Å and 4 In at 3.17 Å", "Mg2": "2 Pd at 2.64 Å, 2 Ni at 2.64 Å, 4 Mg (2 at 3.02 and 2 at 3.11 Å) and 4 In (2 at 3.28 and 2 at 3.38 Å)", "Ni": "8 Mg at 2.64 Å [cube]", "Pd": "6 Mg (4 at 2.64 and 2 at 2.65 Å), 1 In at 2.84 Å and 2 Pd at 3.11 Å", "In": "1 Pd at 2.84 Å, 2 In at 3.11 Å and 10 Mg (2 at 3.17, 4 at 3.28 and 4 at 3.38 Å)"}, "shortest_distances_of_other_pairs_Å": {"Ni–Ni": 3.11}, "lowest_mixture_of_other_formulas": [{"formula": "Mg2PdIn", "space_group": "P4/mmm", "share_of_atoms": 0.4, "formation_energy_eV_per_atom": -0.461, "structure_is_from": "Alexandria"}, {"formula": "Mg2Pd", "space_group": "Fd-3m", "share_of_atoms": 0.3, "formation_energy_eV_per_atom": -0.528, "structure_is_from": "the Materials Project"}, {"formula": "MgNiIn", "space_group": "Fddd", "share_of_atoms": 0.3, "formation_energy_eV_per_atom": -0.218, "structure_is_from": "Alexandria"}], "energy_above_that_mixture_meV_per_atom": 105}, "structure": {"cell": {"a": 10.97, "c": 3.11}, "sites": [["Mg", "2c", 0, 0.5, 0.5], ["Mg", "8j", 0.0486, 0.1888, 0.5], ["Ni", "2a", 0, 0, 0], ["Pd", "4g", 0.3616, 0.8616, 0], ["In", "4g", 0.1783, 0.6783, 0]], "relaxed_in": "r²SCAN", "before_relaxation": {"source": "a calculated one from the Alexandria database", "space_group": "P4/mbm", "cell": {"a": 10.944, "c": 3.22}, "sites": [["Mg", "2c", 0, 0.5, 0.5], ["Mg", "8j", 0.0516, 0.189, 0.5], ["Ni", "2a", 0, 0, 0], ["Pd", "4g", 0.3624, 0.8624, 0], ["In", "4g", 0.1764, 0.6764, 0]]}}, "notes_on_the_results": {"notes": ["The formation energy is relative to hcp Mg, ferromagnetic fcc Ni, fcc Pd (ferromagnetic in r²SCAN, unlike the real metal; the moments lower that metal by about 10 meV per Pd atom) and tetragonal In.", "No lower state came from starting with parallel or opposed spins."]}, "run_times": {"relaxation_and_ground_state": ["The learned potential PET-OMat, first guess at the structure, which DFT may not use (20 atoms): 10 s on 4 vCPUs (AMD EPYC).", "r²SCAN single point, 3 runs (20 atoms): from 29 s (96 k-points, light settings) to 44 s (20 k-points, spin-polarised) on 4 vCPUs (Intel Xeon), summing to 1.8 min.", "r²SCAN single point, 8 runs: from 17 s (20 atoms, 108 k-points, spin-polarised, light settings) to 63 s (40 atoms, 48 k-points, spin-polarised, light settings) on 16 vCPUs (Intel Xeon), summing to 3.6 min.", "r²SCAN relaxation, 2 runs (20 atoms, 5 steps): 40 s (108 k-points) and 48 s (256 k-points) on 16 vCPUs (Intel Xeon).", "r²SCAN single point with band energies (20 atoms, 126 k-points, bands at 90 k-points): 29 s on 16 vCPUs (Intel Xeon).", "Together these used 97 vCPU-minutes."]}}